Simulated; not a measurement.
{"formula": "Tl2Cu2SnS4", "space_group": "Ibam", "property": "the gap and the moments in a hybrid functional", "method": {"name": "a hybrid functional, starting from the crystal as relaxed in r²SCAN", "program": "dft", "settings": {"hybrid": "r2SCAN0"}, "run_in": "r²SCAN0", "as_run": ["The DFT code calculated the crystal as relaxed in r²SCAN, with no atom moved, in r²SCAN0, which has 25% exact exchange at every range, with the rest of exchange and correlation from r²SCAN."], "in_general": "Bands and any moments are made self-consistent in the hybrid from the ground state's magnetic order, with atoms held and without spin–orbit coupling. The less a crystal screens, the more exact exchange it needs. In our tests against 125 nonmagnetic solids' measured gaps, HSE06 was mostly nearer where PBE0 gave under 5 eV, which averaged 0.5 too wide. PBE0 was nearer above. Beyond 6.5 eV both fell short. The DFT code gives the levels and the moments, and our own scripts find the band edges among them.", "caveats": ["Spin–orbit coupling, which is left out, may narrow this gap. In our tests on 202 insulators with thallium, pooled over methods from PBE and r²SCAN to hybrids and G₀W₀, it took 0.15 eV off the gap in the median, and up to 1.0."]}, "notes": ["The DFT code calculated the crystal as relaxed in r²SCAN, with no atom moved, in r²SCAN0, which has 25% exact exchange at every range, with the rest of exchange and correlation from r²SCAN."], "structure": {"cell": {"a": 5.29, "b": 11.503, "c": 13.614}, "sites": [["Tl", "8j", 0.2364, 0.3789, 0], ["Cu", "8g", 0, 0.2748, 0.25], ["Sn", "4a", 0, 0, 0.25], ["S", "16k", 0.2328, 0.1308, 0.1448]], "relaxed_in": "r²SCAN", "starting_structure": "a measured one from the Crystallography Open Database"}, "values": {"band_gap_by_r²SCAN0_in_eV": 1.87}, "notes_on_the_results": {"notes": ["Band gap (r²SCAN0): 1.87 eV, indirect, from a point near k = (0.35, 0, 0) to Γ. The least direct gap is 2.39 eV, at a point near k = (0.28, 0, 0). Spin–orbit coupling, which is left out, may narrow this gap. In our tests on 202 insulators with thallium, pooled over methods from PBE and r²SCAN to hybrids and G₀W₀, it took 0.15 eV off the gap in the median, and up to 1.0. r²SCAN's own gap is 0.43 eV, and its least direct gap is 0.82 eV. Here k is in the reciprocal axes of the conventional cell."]}, "run_times": {"this_calculation": ["r²SCAN0 single point (18 atoms, 45 k-points): 53 s on 16 vCPUs (Intel Xeon).", "r²SCAN0 single point with band energies (18 atoms, 45 k-points, bands at 10 k-points): 60 s on 16 vCPUs (AMD EPYC).", "Together these used 30 vCPU-minutes."]}}